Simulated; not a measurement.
{"formula": "CaHBr", "space_group": "P4/nmm", "property": "Seebeck coefficient against doping and temperature", "of": {"carriers": "holes"}, "method": {"name": "Boltzmann equation at a constant relaxation time, on r²SCAN's bands with spin–orbit coupling and without rVV10", "program": "The DFT code and BoltzTraP2 26.3.1", "known_error": "In our only tests with gaps over 1 eV in r²SCAN, on three oxides and TiCoSb, whose gaps reach 2.2 eV, it fell short of all 14 measured coefficients, typically by a third."}, "notes": ["BoltzTraP2 interpolated the bands from 153 k-points that symmetry leaves distinct, and misses further points near the edges by about 2 meV.", "Each mass is that of one parabolic band with as many holes and the same conductivity or Seebeck coefficient.", "The values without an axis are for grains of all orientations side by side.", "While one sign of carrier conducts, the coefficient depends on how the relaxation time changes with energy, and not on its length. The second set of values has scattering in proportion to the density of states, which in doped crystals missed measurements by more, nearly always falling short, and sometimes had the wrong sign.", "Doping only moves the Fermi level in the static crystal's bands, which is crude at 10²¹ per cm³. Phonon drag and polarons are left out, and whether the crystal can be so doped or so heated isn't calculated.", "The remaining notes are on the crystal's structure and ground state.", "The gap in r²SCAN+rVV10 is typically 20 to 30% too narrow, by our tests."], "structure": {"origin_choice": 2, "cell": {"a": 3.834, "c": 7.868}, "sites": [["Ca", "2c", 0.25, 0.25, 0.1638], ["H", "2a", 0.75, 0.25, 0], ["Br", "2c", 0.25, 0.25, 0.6699]], "relaxed_in": "r²SCAN+rVV10", "starting_structure": "a measured one from the Crystallography Open Database"}, "values": {"net_doping_per_cm3": [1e+18, 1e+19, 1e+20, 1e+21], "seebeck_coefficient_microvolt_per_K": {"300 K": [533, 337, 158, 75], "600 K": [671, 474, 286, 156], "900 K": [769, 571, 378, 212]}, "seebeck_coefficient_with_scattering_by_density_of_states_microvolt_per_K": {"300 K": [467, 272, 93, -19], "600 K": [570, 373, 181, 38], "900 K": [648, 450, 256, 96]}, "seebeck_coefficient_by_axis_microvolt_per_K": {"a": {"300 K": [563, 367, 195, 114], "600 K": [732, 535, 345, 191], "900 K": [813, 615, 419, 236]}, "c": {"300 K": [523, 327, 144, 36], "600 K": [636, 438, 248, 118], "900 K": [730, 532, 339, 182]}}, "conductivity_over_relaxation_time_1e18_per_ohm_m_s": {"300 K": [0.027, 0.26, 2.4, 13], "600 K": [0.017, 0.17, 1.6, 12], "900 K": [0.013, 0.13, 1.3, 11]}, "conductivity_over_relaxation_time_by_axis_1e18_per_ohm_m_s": {"a": {"300 K": [0.0099, 0.098, 0.97, 9.6], "600 K": [0.0096, 0.096, 0.95, 9.4], "900 K": [0.0094, 0.094, 0.94, 9.3]}, "c": {"300 K": [0.061, 0.6, 5.2, 19], "600 K": [0.033, 0.33, 3.0, 17], "900 K": [0.021, 0.21, 2.0, 15]}}, "fermi_level_below_the_valence_band_top_eV": {"300 K": [-0.1, -0.04, 0.04, 0.16], "600 K": [-0.27, -0.15, -0.03, 0.13], "900 K": [-0.48, -0.3, -0.12, 0.08]}, "conductivity_mass_in_electron_masses": {"300 K": [1.1, 1.1, 1.2, 2.2], "600 K": [1.6, 1.6, 1.7, 2.4], "900 K": [2.1, 2.1, 2.2, 2.5]}, "seebeck_mass_in_electron_masses": {"300 K": [1.4, 1.4, 1.4, 2.6], "600 K": [2.0, 2.0, 2.1, 3.2], "900 K": [2.8, 2.8, 2.9, 3.5]}, "highest_power_factor_over_relaxation_time_1e10_W_per_m_K2_s": {"300 K": 7.2, "600 K": 29, "900 K": 50}, "doping_at_that_power_factor_per_cm3": {"300 K": 1e+21, "600 K": 1e+21, "900 K": 1e+21}, "seebeck_coefficient_at_that_power_factor_microvolt_per_K": {"300 K": 75, "600 K": 156, "900 K": 212}, "with_a_coefficient_of_at_least_100_microvolt_per_K": {"highest_power_factor_over_relaxation_time_1e10_W_per_m_K2_s": {"300 K": 5.9}, "doping_at_that_power_factor_per_cm3": {"300 K": 1e+20}, "seebeck_coefficient_at_that_power_factor_microvolt_per_K": {"300 K": 146}}, "gap_of_these_bands_eV": 4.41}, "ground_state": {"method": "r²SCAN+rVV10", "program": "dft", "energy_above_hull_meV_per_atom": 0, "magnetic_order": "none"}, "notes_on_the_results": {"notes": ["The bands have a gap of 4.41 eV, against a gap of 4.45 eV without spin–orbit coupling.", "Within 0.3 eV of their top, the valence bands have maxima at Z (one valley) and at a point near k = (0.07, 0.07, 0.5) (one valley, 0.21 eV lower). Here k is in the reciprocal axes of the conventional cell. Valleys with a barrier of under 15 meV between them count as one.", "The highest power factor is sought among the dopings of 10¹⁷ to 10²¹ per cm³ that give the coefficient the carriers' own sign, and leave the Fermi level within 0.5 eV of the gap. At 300, 600 and 900 K it is still rising at one of those limits. At 300 K its coefficient is under 100 μV/K in size, so the carriers' own conduction of heat would leave a poor thermoelectric."]}, "run_times": {"this_property": ["r²SCAN single point, 2 runs (6 atoms): 4 s (72 k-points) and 5 s (384 k-points) on 4 vCPUs (AMD EPYC).", "r²SCAN single point with band energies, 2 runs (6 atoms, 72 k-points): 6 s (bands at 17 k-points) and 7 s (bands at 71 k-points) on 4 vCPUs (AMD EPYC).", "r²SCAN+SOC single point with band energies, 2 runs (6 atoms, 72 k-points): 6 s (bands at 50 k-points) and 10 s (bands at 112 k-points) on 16 vCPUs (AMD EPYC).", "r²SCAN+SOC single point with band energies (6 atoms, 72 k-points, bands at 23 k-points): 13 s on 4 vCPUs (Intel Xeon).", "BoltzTraP2, band interpolation and Boltzmann transport (6 atoms, 7 bands, 153 irreducible k-points): 6 s on 4 vCPUs (AMD EPYC).", "BoltzTraP2, band interpolation and search for valleys (6 atoms, 7 bands, 153 irreducible k-points): 3 s on 4 vCPUs (AMD EPYC).", "Together these used 7.2 vCPU-minutes."]}}